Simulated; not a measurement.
{"formula": "Ba4Nb2O9", "space_group": "P-3m1", "property": "infrared spectrum", "method": {"name": "r²SCAN, from the harmonic vibrations at Γ and the Born charges", "program": "dft", "known_error": "In our tests of r²SCAN on 200 measured infrared and Raman lines of 41 crystals, half of the frequencies were within 1.6% and nine in ten within 7%, soft ones worst, but no intensity was compared with a measurement."}, "notes": ["By symmetry, the optical modes are 4A1g + 5Eg, seen in Raman spectra alone; 7A2u + 9Eu, seen in infrared spectra alone; and 2A1u + A2g, seen in neither.", "Only a few kinds of bond are examined in naming a mode's motion, so it may also stretch others.", "The lines are at their harmonic, transverse frequencies, and a negative one is imaginary. Stability away from Γ wasn't calculated. Intensities are areas, averaged over directions and for a mole of the formula as it's written. A relative one has the largest as 100, and is null where symmetry forbids the line. Brackets give the direction of the field that is absorbed. Only the main shares of the kinetic energy are given.", "The remaining notes are on the crystal's structure and ground state.", "In a wide-gap oxide of Ti, V, Nb, Ta, Mo or W, the gap in r²SCAN is typically 0 to 15% below the measured edge of absorption, by our tests."], "caution": "Some of these results are doubtful; see the notes after them.", "structure": {"cell": {"a": 5.941, "c": 8.32}, "sites": [["Ba", "1a", 0, 0, 0], ["Ba", "1b", 0, 0, 0.5], ["Ba", "2d", "1/3", "2/3", 0.2539], ["Nb", "2d", "1/3", "2/3", 0.8375], ["O", "3e", 0.5, 0, 0], ["O", "6i", 0.1747, 0.8253, 0.7251]], "relaxed_in": "r²SCAN", "starting_structure": "a calculated one from the Materials Project"}, "values": {"infrared_active_lines": 16, "strongest_line_cm-1": null, "as_calculated_for_the_unstable_structure": {"strongest_line_cm-1": 615, "its_intensity_km_per_mol": 4800, "total_intensity_km_per_mol": 16514, "highest_polar_longitudinal_frequency_cm-1": 815, "lines": [{"frequency_cm-1": -96, "symmetry": "A1u", "relative_intensity": null, "raman_active": false, "kinetic_energy": "O 100%"}, {"frequency_cm-1": -70, "symmetry": "Eu (⊥ c)", "relative_intensity": 75, "raman_active": false, "kinetic_energy": "O 86%"}, {"frequency_cm-1": 52, "symmetry": "A2g", "relative_intensity": null, "raman_active": false, "kinetic_energy": "O 100%"}, {"frequency_cm-1": 74, "symmetry": "Eg", "relative_intensity": null, "raman_active": true, "kinetic_energy": "Ba 90%"}, {"frequency_cm-1": 96, "symmetry": "Eu (⊥ c)", "relative_intensity": 7, "raman_active": false, "kinetic_energy": "Ba 92%"}, {"frequency_cm-1": 98, "symmetry": "A2u (∥ c)", "relative_intensity": 0, "raman_active": false, "kinetic_energy": "Ba 93%"}, {"frequency_cm-1": 101, "symmetry": "Eu (⊥ c)", "relative_intensity": 6, "raman_active": false, "kinetic_energy": "Ba 90%"}, {"frequency_cm-1": 104, "symmetry": "A1g", "relative_intensity": null, "raman_active": true, "kinetic_energy": "Ba 95%"}, {"frequency_cm-1": 112, "symmetry": "Eg", "relative_intensity": null, "raman_active": true, "kinetic_energy": "O 73%, Nb 19%"}, {"frequency_cm-1": 129, "symmetry": "A2u (∥ c)", "relative_intensity": 0, "raman_active": false, "kinetic_energy": "Ba 86%"}, {"frequency_cm-1": 133, "symmetry": "Eu (⊥ c)", "relative_intensity": 37, "raman_active": false, "kinetic_energy": "O 85%"}, {"frequency_cm-1": 165, "symmetry": "Eu (⊥ c)", "relative_intensity": 14, "raman_active": false, "kinetic_energy": "Nb 44%, O 31%, Ba 25%"}, {"frequency_cm-1": 167, "symmetry": "A2u (∥ c)", "relative_intensity": 15, "raman_active": false, "kinetic_energy": "Ba 55%, O 25%, Nb 20%"}, {"frequency_cm-1": 228, "symmetry": "A1u", "relative_intensity": null, "raman_active": false, "kinetic_energy": "O 100%"}, {"frequency_cm-1": 231, "symmetry": "A1g", "relative_intensity": null, "raman_active": true, "kinetic_energy": "Nb 76%, O 21%"}, {"frequency_cm-1": 237, "symmetry": "Eu (⊥ c)", "relative_intensity": 10, "raman_active": false, "kinetic_energy": "O 82%, Nb 16%"}, {"frequency_cm-1": 262, "symmetry": "Eg", "relative_intensity": null, "raman_active": true, "kinetic_energy": "O 64%, Nb 35%"}, {"frequency_cm-1": 311, "symmetry": "A2u (∥ c)", "relative_intensity": 24, "raman_active": false, "kinetic_energy": "O 68%, Nb 30%"}, {"frequency_cm-1": 319, "symmetry": "Eg", "relative_intensity": null, "raman_active": true, "kinetic_energy": "O 71%, Nb 26%"}, {"frequency_cm-1": 382, "symmetry": "Eu (⊥ c)", "relative_intensity": 0, "raman_active": false, "kinetic_energy": "O 99%"}, {"frequency_cm-1": 388, "symmetry": "A1g", "relative_intensity": null, "raman_active": true, "kinetic_energy": "O 84%"}, {"frequency_cm-1": 425, "symmetry": "A2u (∥ c)", "relative_intensity": 0, "raman_active": false, "kinetic_energy": "O 98%"}, {"frequency_cm-1": 449, "symmetry": "Eu (⊥ c)", "relative_intensity": 9, "raman_active": false, "kinetic_energy": "O 98%", "motion": "stretches Nb–O"}, {"frequency_cm-1": 523, "symmetry": "A2u (∥ c)", "relative_intensity": 36, "raman_active": false, "kinetic_energy": "O 91%", "motion": "stretches Nb–O"}, {"frequency_cm-1": 615, "symmetry": "Eu (⊥ c)", "relative_intensity": 100, "raman_active": false, "kinetic_energy": "O 89%", "motion": "stretches Nb–O"}, {"frequency_cm-1": 634, "symmetry": "Eg", "relative_intensity": null, "raman_active": true, "kinetic_energy": "O 88%", "motion": "stretches Nb–O"}, {"frequency_cm-1": 787, "symmetry": "A2u (∥ c)", "relative_intensity": 11, "raman_active": false, "kinetic_energy": "O 98%", "motion": "stretches Nb–O"}, {"frequency_cm-1": 818, "symmetry": "A1g", "relative_intensity": null, "raman_active": true, "kinetic_energy": "O 94%", "motion": "stretches Nb–O"}]}}, "ground_state": {"method": "r²SCAN", "program": "dft", "energy_above_hull_meV_per_atom": 26, "magnetic_order": "none"}, "notes_on_the_results": {"notes": ["No line or strength counts as a value, since the structure is unstable.", "The Born charges, as means over directions and each element's atoms, are 2.82 for Ba, 6.01 for Nb and −2.59 for O. A line's dipole needn't follow from the mean Born charges, since their principal values run from 1.83 to 4.88 for Ba, from 4.62 to 6.70 for Nb and from −4.46 to −1.53 for O.", "An imaginary frequency means that in r²SCAN the crystal would distort along that vibration. Moving the atoms along the vibration at 96i cm⁻¹ would lower the space group to P321.", "The remaining notes are on the crystal's structure and ground state.", "The crystal lies 26 meV per atom above another structure of this formula, one from the Materials Project in space group P6_3/m."]}, "run_times": {"this_property": ["r²SCAN DFPT Γ-point phonons, permittivity and Born charges with their ground state (15 atoms, 36 k-points, further k-points of its own for the field's response): 33 s on 16 vCPUs (AMD EPYC)."]}}